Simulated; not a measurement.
{"formula": "Ba5TaN4F2", "space_group": "Amm2", "property": "band gap", "method": {"name": "HSE06, without phonons or spin–orbit coupling, but for the values that name the coupling", "program": "dft", "known_error": "We have no test on such magnets, and in our tests on 44 magnetic insulators of 3d metals HSE06 missed the measured gap by 0.7 eV on average."}, "notes": ["Whether the gap is direct is judged in the zone of the magnetic cell, which is twice as large as the crystal's primitive cell and folds its bands.", "That is with the moments along c, and is only an estimate, since a magnet's band edges may be other states in the two methods.", "The remaining notes are on the crystal's structure and ground state.", "r²SCAN can choose the wrong magnetic order, or give one to a crystal that really has none."], "structure": {"cell": {"a": 7.868, "b": 10.44, "c": 6.377}, "sites": [["Ba", "2a", 0, 0, 0], ["Ba", "8f", 0.2746, 0.1765, 0.4835], ["Ta", "2b", 0.5, 0, 0.9932], ["N", "4c", 0.2984, 0, 0.1743], ["N", "4e", 0.5, 0.1542, 0.8146], ["F", "4d", 0, 0.2359, 0.7625]], "relaxed_in": "r²SCAN", "starting_structure": "a calculated one from the Alexandria database"}, "values": {"band_gap_eV": 0.94, "gap_type": "indirect", "least_direct_gap_eV": 1.17, "band_gap_with_spin_orbit_eV": 0.94}, "ground_state": {"method": "r²SCAN", "program": "dft", "energy_above_hull_meV_per_atom": 57, "band_gap_eV": 0.64, "band_gap_with_spin_orbit_eV": 0.64, "magnetic_order": "antiferromagnetic"}, "notes_on_the_results": {"notes": ["Spin–orbit coupling doesn't change the gap in r²SCAN on this structure, and so is taken not to change HSE06's.", "The remaining notes are on the crystal's structure and ground state.", "Each spin is spread over several atoms or lies between them. The spin density's absolute value adds up to 0.88 μB per formula unit, and the moments within atomic spheres, without their signs, to 0.13. The state that counts as parallel spins has a net moment of 1.00 μB per formula unit."]}, "run_times": {"this_property": ["HSE06 single point with band energies (24 atoms, 18 k-points, bands at 6 k-points, spin-polarised): 2.9 min on 16 vCPUs (Intel Xeon).", "PBEsol+U single point (24 atoms, 9 k-points, spin-polarised): 2.9 min on 4 vCPUs (Intel Xeon).", "HSE06 single point (24 atoms, 18 k-points, spin-polarised): 8.7 min on 16 vCPUs (Intel Xeon).", "Together these used 3.3 vCPU-hours."]}}